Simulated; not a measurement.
{"formula": "VN", "space_group": "Fm-3m", "property": "sound speeds, the Debye temperature, and rough estimates of the thermal conductivity", "method": {"name": "Christoffel's equation for sound, starting from the crystal as relaxed in vdW-DF-cx", "program": "VASP 6.6.1", "run_in": "vdW-DF-cx", "by_quantity": ["Debye temperature, longitudinal speed of sound, transverse speed of sound: vdW-DF-cx, from the elastic constants"], "in_general": "The elastic constants, from strained cells in the ground state's own method, give the speeds and the Debye temperature. Cahill's model gives the conductivity of a glass, and Slack's formula a rough one for the crystal, with no scattering calculated and the anharmonicity guessed from Poisson's ratio. In our test on 51 measured crystals, with r²SCAN's elastic constants, Slack's was typically off by a factor of 2.6, either way. The ground state's own program gives the stresses. Our own scripts fit the elastic constants to them, and apply the published formulas."}, "values": {"longitudinal_sound_speed_of_a_polycrystal_in_km/s": 9.44, "shear_sound_speed_of_a_polycrystal_in_km/s": 5.15, "Debye_mean_of_the_sound_speeds_in_km/s": 5.69, "highest_sound_speed_in_any_direction_in_km/s": 10.32, "lowest_sound_speed_in_any_direction_in_km/s": 4.49, "acoustic_impedance_of_a_polycrystal_in_MRayl": 59.8, "Debye_temperature_from_the_elastic_constants_in_K": 829, "least_lattice_thermal_conductivity_at_300_K_by_Cahill's_model_in_W/(m_K)": 1.71, "lattice_thermal_conductivity_at_300_K_by_Slack's_formula_in_W/(m_K)": null}, "structure": {"cell": {"a": 4.084}, "sites": [["V", "4a", 0, 0, 0], ["N", "4b", 0.5, 0.5, 0.5]], "relaxed_in": "vdW-DF-cx", "starting_structure": "a measured one from the Crystallography Open Database"}, "notes_on_the_results": {"notes": ["Sound, from the elastic constants by VASP's vdW-DF-cx: in a polycrystal 9.44 km/s lengthwise and 5.15 in shear, from a bulk modulus of 340 GPa, a shear modulus of 168 GPa and a density of 6.33 g/cm³. Its acoustic impedance is 59.8 MRayl.", "The three waves' speeds in km/s are 10.32, 4.49 and 4.49 along a. Over all directions they range from 4.49 to 10.32.", "Debye temperature: 829 K, from a mean speed of 5.69 km/s, which is over the single crystal's directions and weights the slowest waves most.", "Cahill's model gives 1.71 W/(m K) at 300 K for the conductivity that its lattice would have as a glass, which is roughly the least that it could have.", "In vdW-DF-cx it is a metal, whose electrons carry and scatter heat, so Slack's estimate is left out."]}, "run_times": {"this_calculation": ["The learned potential PET-OMat, finite-difference Hessian to precondition DFT's relaxation, 2 runs (2 atoms): 1 s each on 4 vCPUs (AMD EPYC).", "VASP, vdW-DF-cx relaxation in a fixed cell for the elastic constants, 2 runs (2 atoms, 28×28×28 k-mesh, 1 step): 1.8 min each on 16 vCPUs.", "Together these used 58 vCPU-minutes."]}}